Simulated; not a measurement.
{"formula": "CaPd2Zn10", "space_group": "Fmmm", "property": "plasma frequency and Fermi velocity", "method": {"name": "r²SCAN", "program": "The DFT code and BoltzTraP2 26.3.1", "known_error": "In our tests on 28 metals, its plasma frequencies missed the measured ones by 13% in the median and were mostly too high, most of all in the magnets Fe and FeSn, at 1.7 and 2.6 times the measured."}, "notes": ["BoltzTraP2 interpolated the bands from 3541 irreducible k-points. The sums over the Fermi surface are at 300 K, without spin–orbit coupling. The plasma frequency is Drude's, unscreened. All electrons are taken to have one mean free path λ, which isn't calculated. Correlations that make electrons heavier are left out."], "structure": {"cell": {"a": 5.358, "b": 12.388, "c": 12.326}, "sites": [["Ca", "4a", 0, 0, 0], ["Pd", "8d", 0.25, 0, 0.25], ["Zn", "8e", 0.25, 0.25, 0], ["Zn", "16m", 0, 0.111, 0.3902], ["Zn", "16m", 0, 0.1728, 0.1788]], "relaxed_in": "r²SCAN", "starting_structure": "a calculated one from the Alexandria database"}, "values": {"plasma_frequency_eV": 5.83, "rms_fermi_velocity_1e5_m_per_s": 7.72, "resistivity_times_mean_free_path_1e-16_ohm_m2": 12.1, "lowest_plasma_frequency_eV": 5.39, "highest_plasma_frequency_eV": 6.14, "resistivity_times_mean_free_path_along_best_axis_1e-16_ohm_m2": 11.2, "resistivity_times_mean_free_path_along_worst_axis_1e-16_ohm_m2": 13.0}, "ground_state": {"method": "r²SCAN", "program": "dft", "energy_above_hull_meV_per_atom": 64, "magnetic_order": "none"}, "notes_on_the_results": {"notes": ["The plasma frequency is 6.14 eV along c, 5.95 along a and 5.39 along b, with a root mean square of 5.83. On their own k-mesh, these sums have 0.34 states per eV and atom at the Fermi level.", "The resistivity times λ is 11.2 × 10⁻¹⁶ Ω m² along c, 12.4 along a and 13.0 along b, with a harmonic mean of 12.1."]}, "run_times": {"this_property": ["r²SCAN single point with band energies, 11 runs (13 atoms, 256 k-points): from 14 s (bands at 71 k-points) to 50 s (bands at 1,323 k-points) on 16 vCPUs (AMD EPYC), summing to 5.6 min.", "BoltzTraP2, band interpolation and Boltzmann transport, 4 runs (13 atoms): from 7 s (7 bands, 71 irreducible k-points) to 17 s (8 bands, 1,323 irreducible k-points) on 4 vCPUs (Intel Xeon), summing to 44 s.", "BoltzTraP2, band interpolation and Boltzmann transport (13 atoms, 8 bands, 3,541 irreducible k-points): 85 s on 32 vCPUs (AMD EPYC).", "Together these used 2.3 vCPU-hours."]}}